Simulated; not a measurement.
{"formula": "Sc8Ni2Rh", "space_group": "C2/m", "property": "Bader charges", "method": {"name": "r²SCAN, with Bader's analysis of the density", "program": "our DFT code", "known_error": "In our tests on over 100 crystals, our DFT code's and VASP's mean charges of an element differed by 0.01 e in the median, and by about 0.3 e at most, in perchlorates, where our DFT code's match a calculation with all the electrons."}, "notes": ["Sites are numbered by element in the order of the structure's list, and are given only where an element's atoms differ by 0.05 e or more.", "A Bader charge is not an oxidation state: in a salt it's usually smaller, and in an alloy it also counts how the atoms share the space.", "Our own script averages the atoms' charges, and gives any maximum of the density on a bond between two like atoms of a non-metal or metalloid to those atoms.", "Electrons between the atoms, as in an electride, count as an atom's unless the density has a maximum there."], "values": {"mean_charges_e": {"Sc": 1.23, "Ni": -3.11, "Rh": -3.66}, "charges_of_unlike_sites_e": {"Sc1": 1.16, "Sc2": 1.3, "Sc3": 1.2, "Sc4": 1.28}, "mean_basin_volumes_Å3": {"Sc": 13.8, "Ni": 33.0, "Rh": 40.4}}, "structure": {"cell": {"a": 15.719, "b": 4.679, "c": 6.238, "beta": 109.16}, "sites": [["Sc", "4i", 0.0979, 0, 0.453], ["Sc", "4i", 0.1721, 0, 0.9747], ["Sc", "4i", 0.3046, 0, 0.6908], ["Sc", "4i", 0.4667, 0, 0.2097], ["Ni", "4i", 0.3186, 0, 0.3041], ["Rh", "2a", 0, 0, 0]], "relaxed_in": "r²SCAN", "starting_structure": "a calculated one from the Alexandria database"}, "ground_state": {"method": "r²SCAN", "program": "our DFT code", "energy_above_hull_meV_per_atom": 0, "magnetic_order": "none"}, "run_times": {"this_property": ["Our DFT code, r²SCAN single point with Bader charges (11 atoms, 432 k-points): 19 s on 16 vCPUs (AMD EPYC)."]}}